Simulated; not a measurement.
{"formula": "La2MgRu2", "space_group": "C2/c", "property": "plasma frequency and Fermi velocity", "method": {"name": "r²SCAN", "program": "The DFT code and BoltzTraP2 26.3.1", "known_error": "In our tests on 28 metals, its plasma frequencies missed the measured ones by 13% in the median and were mostly too high, most of all in the magnets Fe and FeSn, at 1.7 and 2.6 times the measured."}, "notes": ["BoltzTraP2 interpolated the bands from 1842 irreducible k-points. The sums over the Fermi surface are at 300 K, without spin–orbit coupling. The plasma frequency is Drude's, unscreened. All electrons are taken to have one mean free path λ, which isn't calculated. Correlations that make electrons heavier are left out."], "values": {"plasma_frequency_eV": 1.56, "rms_fermi_velocity_1e5_m_per_s": 3.14, "resistivity_times_mean_free_path_1e-16_ohm_m2": 68.5, "lowest_plasma_frequency_eV": 1.36, "highest_plasma_frequency_eV": 1.68, "resistivity_times_mean_free_path_along_best_axis_1e-16_ohm_m2": 60.6, "resistivity_times_mean_free_path_along_worst_axis_1e-16_ohm_m2": 81.6}, "structure": {"cell": {"a": 10.898, "b": 5.352, "c": 8.379, "beta": 107.48}, "sites": [["La", "8f", 0.1517, 0.108, 0.1317], ["Mg", "4e", 0, 0.5747, 0.25], ["Ru", "8f", 0.1408, 0.3236, 0.5321]], "relaxed_in": "r²SCAN", "starting_structure": "a calculated one from the Alexandria database"}, "ground_state": {"method": "r²SCAN", "program": "dft", "energy_above_hull_meV_per_atom": 27, "magnetic_order": "none"}, "notes_on_the_results": {"notes": ["The plasma frequency is 1.68 eV along b, 1.61 at 8° from a and 1.36 at 8° from the normal to the ab plane, with a root mean square of 1.56. On their own k-mesh, these sums have 0.22 states per eV and atom at the Fermi level.", "The resistivity times λ is 60.6 × 10⁻¹⁶ Ω m² along b, 66.6 at 5° from a and 81.6 at 5° from the normal to the ab plane, with a harmonic mean of 68.5."]}, "run_times": {"this_property": ["r²SCAN single point with band energies, 8 runs (10 atoms, 200 k-points): from 11 s (bands at 112 k-points) to 36 s (bands at 921 k-points) on 16 vCPUs (AMD EPYC), summing to 3.6 min.", "BoltzTraP2, band interpolation and Boltzmann transport, 4 runs (10 atoms, 5 bands): from 3 s (112 irreducible k-points) to 18 s (1,842 irreducible k-points) on 4 vCPUs (AMD EPYC), summing to 29 s.", "Together these used 59 vCPU-minutes."]}}